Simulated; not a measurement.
{"formula": "MgNi2AsO6", "space_group": "P1", "property": "Bader charges", "method": {"name": "r²SCAN+U (U = 2.4 eV on Ni), with Bader's analysis of the density", "program": "our DFT code", "known_error": "In our tests on over 100 crystals, our DFT code's and VASP's mean charges of an element differed by 0.01 e in the median, and by about 0.3 e at most, in perchlorates, where our DFT code's match a calculation with all the electrons."}, "notes": ["Sites are numbered by element in the order of the structure's list, and are given only where an element's atoms differ by 0.05 e or more.", "A Bader charge is not an oxidation state: in a salt it's usually smaller, and in an alloy it also counts how the atoms share the space.", "Our own script averages the atoms' charges, and gives any maximum of the density on a bond between two like atoms of a non-metal or metalloid to those atoms.", "The remaining notes are on the crystal's structure and ground state.", "In our tests on oxides of divalent Mn or Ni, the gap in r²SCAN with a U was mostly too narrow, by up to 1.8 eV.", "r²SCAN+U can choose the wrong magnetic order, or give one to a crystal that really has none."], "structure": {"cell": {"a": 4.877, "b": 4.923, "c": 5.313, "alpha": 62.86, "beta": 89.86, "gamma": 61.36}, "sites": [["Mg", "1a", 0, 0, 0], ["Ni", "1a", 0.2855, 0.4315, 0.8617], ["Ni", "1a", 0.7953, 0.4058, 0.3982], ["As", "1a", 0.4813, 0.0283, 0.4575], ["O", "1a", 0.0995, 0.4917, 0.203], ["O", "1a", 0.2298, 0.9185, 0.6738], ["O", "1a", 0.4013, 0.9211, 0.191], ["O", "1a", 0.5911, 0.1984, 0.6601], ["O", "1a", 0.6886, 0.2201, 0.1991], ["O", "1a", 0.8517, 0.5664, 0.6527]], "relaxed_in": "r²SCAN+U (U = 2.4 eV on Ni)", "starting_structure": "a calculated one from the Alexandria database"}, "values": {"mean_charges_e": {"Mg": 1.77, "Ni": 1.4, "As": 2.85, "O": -1.24}, "charges_of_unlike_sites_e": {"Ni1": 1.34, "Ni2": 1.45, "O1": -1.24, "O2": -1.28, "O3": -1.29, "O4": -1.2, "O5": -1.21, "O6": -1.2}, "mean_basin_volumes_Å3": {"Mg": 4.6, "Ni": 8.2, "As": 6.0, "O": 11.5}}, "ground_state": {"method": "r²SCAN+U", "program": "our DFT code", "energy_above_hull_meV_per_atom": 47, "magnetic_order": "antiferromagnetic"}, "run_times": {"this_property": ["Our DFT code, r²SCAN+U single point with Bader charges (20 atoms, 224 k-points, spin-polarised): 65 s on 16 vCPUs (AMD EPYC)."]}}